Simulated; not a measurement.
{"material": "LaGe on InGaP₂(110)", "family": "metallic compounds on III–V and II–VI semiconductors", "design": {"semiconductor": "InGaP2", "face": "(110)", "contact": "LaGe"}, "name": "LaGe on InGaP₂(110)", "semiconductor": "InGaP2", "semiconductor_face": "(110)", "contact": "LaGe", "contact_structure": "relaxed from COD 7222537", "contact_space_group": "Cmcm", "spin": "none, so any magnetic order is left out", "terminating_element": null, "segregated_element": null, "method": "Periodic cells of alternating semiconductor and contact, each with two interfaces and its own orientation of the contact, which takes the strain. The learned potential PET-MAD chose each cell's endings and arrangement. Our DFT code then relaxed all but the semiconductor's middle in r²SCAN (PAW, 480 eV). A barrier joins r²SCAN's Fermi level to the bulk's HSE06 band edges through the electrostatic potential in that middle, with spin–orbit coupling in the valence edge. It and the interface energy are means of the cell's two interfaces. The interface energy is against the bulk semiconductor and the strained contact, whose strain energy is the learned potential's, at the chemical potentials given, which are in the middle of any range that is left free, and against the pure element for any added atoms. That with no reservoir has each cell at the potentials that favour it least, of those that the two crystals allow with the difference between the two mixed elements held as given. A relaxation has settled once its forces are under 0.12 eV/Å and the next step promises under 0.03 eV, or once they are under 0.35 eV/Å and two steps have gained under 0.03 eV.", "check_against_measurements": {"summary": "This method failed its comparison with measurements on such contacts. Against 47 published barriers of cleanly laid contacts on III–V crystals, nearly all pure metals and two on an antimony-covered face, it was 0.30 eV off (root mean square), and 0.19 eV too low on average. The difference between two contacts on one crystal was 0.22 eV off, which is worse than the 0.17 eV of predicting none, though the difference between two semiconductors under one metal did beat that. These compounds, the ordered alloys and interface energies are unchecked. So these values are this method's, and aren't known to be a real contact's.", "properties": {}}, "notes": ["every interface is clean and at 0 K; the search lets the outer 3 to 4 Å of each crystal mix, which for a reactive metal can take up most or all of the contact, as that may be only 11 Å thick", "the search is short and can miss the lowest arrangement, and the barriers have no image lowering or band bending", "the k-mesh is shifted to leave out the zone's centre, so states at a band's very edge aren't sampled; a negative barrier means that the Fermi level lies in the band, and its size is rough", "VASP supplied the band edges' small steps from the k-mesh to the true extrema, and the spin–orbit shift", "the two mixed elements' chemical potentials differ as the energies of formation of InP and GaP do, or as nearly as the contact allows", "InGaP₂ is an ordered crystal, which stands for the alloy with equal parts"], "caution": "Some of these results are doubtful; see the notes after them.", "electron_barrier_eV": 0.76, "hole_barrier_eV": 0.97, "hse06_band_gap_eV": 1.73, "interface_energy_J_per_m2": -0.16, "interface_energy_with_no_reservoir_J_per_m2": 0.43, "values_are": "means over the cells", "cells_without_a_result": 0, "barrier_standard_error_eV": 0.08, "barrier_standard_error_is": "from the 0.14 eV by which such a contact's cells usually scatter", "chemical_potentials_against_the_elements_eV": {"In": -0.35, "Ga": -0.64, "P": -0.35, "La": -0.95, "Ge": -0.95}, "cells": [{"contact_face": "(010)", "contact_strains_percent": [1.5, -3.3], "area_angstrom2": 91.5, "formula": "Ga24Ge24In25La30P52", "electron_barrier_eV": 0.78, "hole_barrier_eV": 0.95, "interface_energy_J_per_m2": -0.27, "rough_electron_barriers_at_the_semiconductors_upper_and_lower_faces_from_the_field_in_its_middle_eV": [0.93, 0.64], "depth_of_the_deepest_atom_whose_bonding_differs_from_the_bulks_angstrom": 4.1, "k_mesh": [4, 2, 1], "largest_force_eV_per_angstrom": 0.04, "relaxation_settled": true, "thickest_mixed_layer_angstrom": 3.2, "contact_atoms": 54, "contact_atoms_over_3.6_angstrom_from_the_semiconductors": 36, "structure_from_the_learned_potential": {"lattice_angstrom": [[8.004, 0.0, 0.0], [0.0, 11.427, 0.0], [-0.315, -1.101, 41.573]], "species": ["La", "La", "La", "Ge", "Ge", "Ge", "Ge", "Ge", "Ge", "La", "La", "La", "P", "La", "La", "La", "In", "P", "In", "P", "P", "In", "P", "P", "Ga", "P", "Ga", "P", "Ga", "Ga", "In", "In", "In", "In", "P", "P", "P", "P", "Ga", "P", "Ga", "P", "Ga", "P", "Ga", "P", "P", "In", "P", "In", "P", "In", "P", "In", "Ga", "P", "Ga", "P", "Ga", "P", "Ga", "P", "P", "In", "P", "In", "P", "In", "P", "In", "Ga", "P", "Ga", "P", "Ga", "P", "Ga", "P", "P", "In", "P", "In", "P", "In", "P", "In", "Ga", "P", "Ga", "P", "Ga", "P", "Ga", "P", "P", "P", "P", "In", "In", "P", "Ga", "In", "In", "Ga", "Ga", "P", "La", "In", "P", "P", "La", "Ga", "P", "P", "P", "La", "P", "P", "La", "In", "La", "La", "Ge", "Ge", "Ge", "Ge", "Ge", "Ge", "La", "La", "La", "La", "La", "La", "Ge", "Ge", "Ge", "Ge", "Ge", "Ge", "La", "La", "La", "La", "La", "La", "Ge", "Ge", "Ge", "Ge", "Ge", "Ge", "La", "La", "La"], "cartesian_positions_angstrom": [[3.127, 4.36, -16.82], [5.548, 0.756, -16.794], [0.336, 8.348, -16.677], [6.072, 3.837, -16.349], [0.203, 5.265, -16.262], [3.409, 7.392, -16.121], [0.499, 11.426, -16.098], [5.386, 9.066, -16.028], [2.648, 1.371, -15.762], [0.182, 2.691, -14.63], [2.779, 9.95, -14.491], [6.11, 6.198, -14.089], [0.279, 8.362, -13.66], [2.036, 6.11, -13.313], [6.638, 10.647, -13.303], [2.936, 2.059, -12.531], [6.145, 2.594, -12.214], [0.166, 4.252, -12.148], [4.533, 8.164, -12.165], [4.313, 4.55, -12.177], [3.777, 10.614, -11.901], [1.245, 9.348, -11.454], [2.002, 7.084, -10.234], [5.995, 7.107, -10.2], [8.0, 5.679, -10.188], [6.082, 1.218, -10.006], [4.105, 5.65, -10.053], [1.965, 1.399, -9.929], [0.125, 11.333, -9.887], [3.962, 11.542, -9.735], [6.033, 8.513, -8.058], [6.049, 2.867, -8.02], [2.017, 8.509, -8.025], [1.959, 2.934, -7.959], [7.986, 4.501, -8.067], [4.008, 4.411, -8.021], [4.024, 10.054, -7.947], [0.017, 10.064, -7.922], [8.004, 0.0, -6.003], [6.003, 7.021, -6.003], [8.004, 5.714, -6.003], [6.003, 1.308, -6.003], [4.002, 0.0, -6.003], [2.001, 7.021, -6.003], [4.002, 5.714, -6.003], [2.001, 1.308, -6.003], [8.004, 10.119, -4.002], [6.003, 8.57, -4.002], [8.004, 4.406, -4.002], [6.003, 2.857, -4.002], [4.002, 10.119, -4.002], [2.001, 8.57, -4.002], [4.002, 4.406, -4.002], [2.001, 2.857, -4.002], [8.004, 0.0, -2.001], [6.003, 7.021, -2.001], [8.004, 5.714, -2.001], [6.003, 1.308, -2.001], [4.002, 0.0, -2.001], [2.001, 7.021, -2.001], [4.002, 5.714, -2.001], [2.001, 1.308, -2.001], [8.004, 10.119, 0.0], [6.003, 8.57, 0.0], [8.004, 4.406, 0.0], [6.003, 2.857, 0.0], [4.002, 10.119, 0.0], [2.001, 8.57, 0.0], [4.002, 4.406, 0.0], [2.001, 2.857, 0.0], [8.004, 0.0, 2.001], [6.003, 7.021, 2.001], [8.004, 5.714, 2.001], [6.003, 1.308, 2.001], [4.002, 0.0, 2.001], [2.001, 7.021, 2.001], [4.002, 5.714, 2.001], [2.001, 1.308, 2.001], [8.004, 10.119, 4.002], [6.003, 8.57, 4.002], [8.004, 4.406, 4.002], [6.003, 2.857, 4.002], [4.002, 10.119, 4.002], [2.001, 8.57, 4.002], [4.002, 4.406, 4.002], [2.001, 2.857, 4.002], [8.004, 0.0, 6.003], [6.003, 7.021, 6.003], [8.004, 5.714, 6.003], [6.003, 1.308, 6.003], [4.002, 0.0, 6.003], [2.001, 7.021, 6.003], [4.002, 5.714, 6.003], [2.001, 1.308, 6.003], [3.751, 4.338, 7.883], [0.155, 10.098, 7.891], [7.763, 4.495, 8.053], [2.164, 8.605, 8.045], [6.172, 8.56, 8.049], [4.22, 10.212, 8.156], [1.812, 5.313, 8.746], [1.406, 2.395, 8.186], [5.805, 2.581, 8.267], [7.926, 0.372, 9.498], [5.416, 0.339, 9.847], [2.057, 7.037, 10.202], [4.984, 5.467, 10.394], [3.212, 1.954, 10.334], [6.19, 8.047, 10.542], [1.542, 11.56, 11.288], [3.555, 9.287, 11.406], [-0.005, 6.99, 11.594], [7.38, 4.579, 11.954], [3.381, 3.714, 12.184], [5.578, 11.368, 12.202], [7.803, 1.746, 12.943], [1.499, 10.658, 13.272], [4.273, 7.165, 13.339], [6.804, 9.094, 13.662], [5.441, 4.861, 13.699], [1.712, 5.544, 13.69], [3.783, 1.377, 13.896], [1.594, 2.72, 15.744], [6.429, 0.424, 15.743], [7.127, 6.494, 15.928], [1.119, 7.964, 15.883], [4.427, 10.333, 15.912], [3.736, 4.089, 15.954], [4.151, 7.246, 16.24], [1.386, 11.033, 16.251], [6.716, 3.458, 16.473], [6.768, 9.169, 17.718], [1.444, 5.332, 17.746], [4.074, 1.537, 17.764], [6.507, 6.121, 18.531], [1.132, 2.264, 18.441], [3.82, 9.902, 18.465], [4.395, 4.608, 18.543], [7.04, 0.795, 18.434], [1.71, 8.386, 18.464], [4.088, 7.27, 20.212], [6.806, 3.447, 20.201], [1.409, 11.039, 20.163], [0.102, 7.264, 21.039], [2.774, 3.468, 20.966], [5.457, 11.028, 20.963], [5.666, 8.416, 22.753], [0.408, 4.585, 22.699], [3.088, 0.803, 22.486], [7.779, 9.887, 22.724], [2.486, 6.107, 22.773], [5.202, 2.288, 22.615], [5.438, 5.358, 23.465], [0.158, 1.477, 23.367], [2.713, 9.211, 23.496]]}, "structure_relaxed_in_r2scan": {"lattice_angstrom": [[8.004, 0.0, 0.0], [0.0, 11.427, 0.0], [-0.349, -1.062, 41.568]], "species": ["La", "La", "La", "Ge", "Ge", "Ge", "Ge", "Ge", "Ge", "La", "La", "La", "P", "La", "La", "La", "In", "P", "In", "P", "P", "In", "P", "P", "Ga", "P", "Ga", "P", "Ga", "Ga", "In", "In", "In", "In", "P", "P", "P", "P", "Ga", "P", "Ga", "P", "Ga", "P", "Ga", "P", "P", "In", "P", "In", "P", "In", "P", "In", "Ga", "P", "Ga", "P", "Ga", "P", "Ga", "P", "P", "In", "P", "In", "P", "In", "P", "In", "Ga", "P", "Ga", "P", "Ga", "P", "Ga", "P", "P", "In", "P", "In", "P", "In", "P", "In", "Ga", "P", "Ga", "P", "Ga", "P", "Ga", "P", "P", "P", "P", "In", "In", "P", "Ga", "In", "In", "Ga", "Ga", "P", "La", "In", "P", "P", "La", "Ga", "P", "P", "P", "La", "P", "P", "La", "In", "La", "La", "Ge", "Ge", "Ge", "Ge", "Ge", "Ge", "La", "La", "La", "La", "La", "La", "Ge", "Ge", "Ge", "Ge", "Ge", "Ge", "La", "La", "La", "La", "La", "La", "Ge", "Ge", "Ge", "Ge", "Ge", "Ge", "La", "La", "La"], "cartesian_positions_angstrom": [[3.119, 4.376, -16.813], [5.605, 0.724, -16.808], [0.363, 8.304, -16.713], [6.049, 3.803, -16.311], [0.152, 5.226, -16.294], [3.436, 7.391, -16.176], [0.566, 11.382, -16.155], [5.418, 9.049, -16.063], [2.678, 1.362, -15.892], [0.202, 2.66, -14.629], [2.83, 9.943, -14.513], [6.156, 6.193, -14.025], [0.343, 8.37, -13.677], [2.085, 6.105, -13.361], [6.658, 10.618, -13.391], [2.872, 2.097, -12.596], [6.143, 2.572, -12.196], [0.128, 4.317, -12.168], [4.548, 8.198, -12.244], [4.304, 4.536, -12.18], [3.714, 10.628, -11.912], [1.248, 9.346, -11.424], [1.966, 7.071, -10.216], [5.979, 7.128, -10.229], [7.969, 5.688, -10.181], [6.078, 1.233, -9.969], [4.09, 5.667, -10.073], [1.966, 1.398, -9.954], [0.118, 11.342, -9.86], [3.966, 11.543, -9.749], [6.016, 8.507, -8.072], [6.033, 2.874, -8.015], [2.007, 8.492, -8.034], [1.951, 2.93, -7.98], [7.972, 4.493, -8.057], [3.998, 4.423, -8.028], [4.008, 10.05, -7.945], [0.009, 10.045, -7.908], [8.004, 0.0, -6.003], [6.003, 7.021, -6.003], [8.004, 5.714, -6.003], [6.003, 1.308, -6.003], [4.002, 0.0, -6.003], [2.001, 7.021, -6.003], [4.002, 5.714, -6.003], [2.001, 1.308, -6.003], [8.004, 10.119, -4.002], [6.003, 8.57, -4.002], [8.004, 4.406, -4.002], [6.003, 2.857, -4.002], [4.002, 10.119, -4.002], [2.001, 8.57, -4.002], [4.002, 4.406, -4.002], [2.001, 2.857, -4.002], [8.004, 0.0, -2.001], [6.003, 7.021, -2.001], [8.004, 5.714, -2.001], [6.003, 1.308, -2.001], [4.002, 0.0, -2.001], [2.001, 7.021, -2.001], [4.002, 5.714, -2.001], [2.001, 1.308, -2.001], [8.004, 10.119, 0.0], [6.003, 8.57, 0.0], [8.004, 4.406, 0.0], [6.003, 2.857, 0.0], [4.002, 10.119, 0.0], [2.001, 8.57, 0.0], [4.002, 4.406, 0.0], [2.001, 2.857, 0.0], [8.004, 0.0, 2.001], [6.003, 7.021, 2.001], [8.004, 5.714, 2.001], [6.003, 1.308, 2.001], [4.002, 0.0, 2.001], [2.001, 7.021, 2.001], [4.002, 5.714, 2.001], [2.001, 1.308, 2.001], [8.004, 10.119, 4.002], [6.003, 8.57, 4.002], [8.004, 4.406, 4.002], [6.003, 2.857, 4.002], [4.002, 10.119, 4.002], [2.001, 8.57, 4.002], [4.002, 4.406, 4.002], [2.001, 2.857, 4.002], [8.004, 0.0, 6.003], [6.003, 7.021, 6.003], [8.004, 5.714, 6.003], [6.003, 1.308, 6.003], [4.002, 0.0, 6.003], [2.001, 7.021, 6.003], [4.002, 5.714, 6.003], [2.001, 1.308, 6.003], [3.873, 4.446, 7.944], [0.131, 10.048, 7.863], [7.812, 4.464, 8.023], [2.151, 8.581, 8.063], [6.13, 8.544, 8.066], [4.185, 10.212, 8.156], [1.848, 5.247, 8.745], [1.29, 2.282, 8.24], [5.803, 2.573, 8.262], [7.872, 0.308, 9.472], [5.43, 0.245, 9.846], [2.053, 7.008, 10.178], [4.985, 5.536, 10.49], [3.259, 2.059, 10.288], [6.179, 8.122, 10.606], [1.539, 11.621, 11.275], [3.432, 9.23, 11.52], [0.006, 6.97, 11.549], [7.486, 4.582, 11.84], [3.444, 3.718, 12.222], [5.469, 11.357, 12.236], [7.694, 1.8, 12.89], [1.413, 10.747, 13.279], [4.288, 7.099, 13.349], [6.772, 9.065, 13.617], [5.58, 4.825, 13.732], [1.715, 5.535, 13.716], [3.681, 1.398, 13.889], [1.585, 2.716, 15.876], [6.378, 0.418, 15.8], [7.076, 6.474, 15.958], [1.063, 7.925, 15.877], [4.396, 10.322, 15.9], [3.69, 4.116, 16.006], [4.095, 7.241, 16.246], [1.355, 11.005, 16.241], [6.662, 3.445, 16.505], [6.728, 9.128, 17.715], [1.379, 5.345, 17.808], [4.028, 1.514, 17.781], [6.421, 6.106, 18.547], [1.063, 2.247, 18.454], [3.759, 9.9, 18.44], [4.345, 4.602, 18.562], [7.009, 0.757, 18.445], [1.682, 8.396, 18.453], [4.049, 7.279, 20.265], [6.756, 3.431, 20.24], [1.373, 11.028, 20.206], [0.064, 7.272, 20.99], [2.718, 3.447, 20.975], [5.415, 11.033, 20.949], [5.653, 8.394, 22.752], [0.372, 4.589, 22.68], [3.039, 0.782, 22.526], [7.719, 9.894, 22.759], [2.437, 6.1, 22.76], [5.138, 2.275, 22.63], [5.398, 5.346, 23.414], [0.1, 1.494, 23.344], [2.695, 9.179, 23.439]]}}, {"contact_face": "(130)", "contact_strains_percent": [3.1, 0.6], "area_angstrom2": 68.6, "formula": "Ga18Ge14In21La19P39", "electron_barrier_eV": 0.63, "hole_barrier_eV": 1.1, "interface_energy_J_per_m2": -0.17, "k_mesh": [4, 4, 1], "largest_force_eV_per_angstrom": 0.062, "relaxation_settled": true, "thickest_mixed_layer_angstrom": 3.6, "contact_atoms": 33, "contact_atoms_over_3.6_angstrom_from_the_semiconductors": 12, "structure_from_the_learned_potential": {"lattice_angstrom": [[4.002, 5.714, 0.0], [-8.004, 5.714, 0.0], [-4.531, 0.539, 39.585]], "species": ["La", "Ge", "Ge", "La", "La", "P", "La", "P", "In", "La", "Ge", "Ga", "P", "In", "La", "P", "P", "P", "Ga", "In", "Ga", "In", "In", "P", "In", "P", "P", "Ga", "P", "Ga", "P", "Ga", "P", "P", "In", "P", "In", "P", "In", "Ga", "P", "Ga", "P", "Ga", "P", "P", "In", "P", "In", "P", "In", "Ga", "P", "Ga", "P", "Ga", "P", "P", "In", "P", "In", "P", "In", "Ga", "P", "Ga", "P", "Ga", "P", "P", "P", "P", "In", "In", "In", "Ga", "Ga", "Ga", "P", "P", "P", "La", "P", "La", "In", "La", "P", "La", "Ge", "In", "In", "P", "La", "Ge", "La", "Ge", "La", "Ge", "Ge", "La", "La", "Ge", "Ge", "La", "La", "Ge", "Ge", "La", "La", "Ge", "Ge"], "cartesian_positions_angstrom": [[-3.548, 11.074, -16.938], [1.265, 4.907, -16.184], [-0.016, 2.581, -15.969], [-4.721, 7.798, -15.788], [-1.511, 5.134, -15.006], [-3.92, 10.199, -14.217], [-1.099, 9.65, -14.151], [-3.472, 6.542, -13.529], [0.932, 2.67, -13.363], [1.957, 6.183, -13.274], [-6.97, 5.766, -12.438], [-1.264, 7.023, -12.469], [-0.338, 4.7, -12.056], [-2.748, 3.491, -11.906], [-4.106, 8.569, -11.664], [1.939, 7.173, -10.201], [-6.014, 7.123, -10.063], [-1.966, 7.07, -10.097], [3.961, 5.889, -10.091], [-4.038, 5.378, -10.167], [0.033, 5.761, -9.903], [-1.983, 2.834, -8.022], [-5.965, 8.57, -8.002], [-4.01, 10.185, -8.103], [-2.014, 8.59, -8.006], [0.023, 4.392, -7.985], [-3.989, 4.329, -7.862], [-4.002, 5.714, -6.003], [-2.001, 7.021, -6.003], [4.002, 5.714, -6.003], [-6.003, 7.021, -6.003], [0.0, 5.714, -6.003], [2.001, 7.021, -6.003], [-4.002, 4.406, -4.002], [-2.001, 8.57, -4.002], [-4.002, 10.119, -4.002], [2.001, 2.857, -4.002], [0.0, 4.406, -4.002], [-2.001, 2.857, -4.002], [-4.002, 5.714, -2.001], [-2.001, 7.021, -2.001], [4.002, 5.714, -2.001], [-6.003, 7.021, -2.001], [0.0, 5.714, -2.001], [2.001, 7.021, -2.001], [-4.002, 4.406, 0.0], [-2.001, 8.57, 0.0], [-4.002, 10.119, 0.0], [2.001, 2.857, 0.0], [0.0, 4.406, 0.0], [-2.001, 2.857, 0.0], [-4.002, 5.714, 2.001], [-2.001, 7.021, 2.001], [4.002, 5.714, 2.001], [-6.003, 7.021, 2.001], [0.0, 5.714, 2.001], [2.001, 7.021, 2.001], [-4.002, 4.406, 4.002], [-2.001, 8.57, 4.002], [-4.002, 10.119, 4.002], [2.001, 2.857, 4.002], [0.0, 4.406, 4.002], [-2.001, 2.857, 4.002], [-4.002, 5.714, 6.003], [-2.001, 7.021, 6.003], [4.002, 5.714, 6.003], [-6.003, 7.021, 6.003], [0.0, 5.714, 6.003], [2.001, 7.021, 6.003], [-3.963, 10.067, 7.928], [-0.038, 4.426, 7.955], [-4.035, 4.388, 8.061], [-6.03, 8.604, 7.992], [-2.002, 2.793, 8.027], [-1.994, 8.447, 8.11], [0.136, 5.76, 9.883], [-4.348, 5.832, 9.964], [-3.891, 11.144, 10.012], [-6.114, 7.276, 10.117], [2.069, 7.064, 10.182], [-1.986, 7.019, 10.283], [-2.373, 4.129, 11.234], [0.309, 4.27, 11.806], [-4.011, 8.423, 12.184], [-5.142, 4.522, 12.593], [0.068, 1.196, 12.528], [2.009, 4.865, 12.94], [-0.196, 6.83, 13.157], [-3.027, 5.815, 14.033], [-1.83, 3.186, 14.464], [-5.564, 6.966, 14.771], [-2.951, 10.412, 14.551], [2.059, 4.481, 15.731], [0.419, 7.307, 16.228], [-2.779, 7.984, 16.312], [-1.026, 5.081, 16.324], [-4.225, 4.593, 16.895], [-3.313, 10.881, 17.694], [-5.73, 7.391, 17.57], [-0.84, 2.238, 17.744], [-0.606, 6.363, 18.996], [-3.751, 6.836, 19.278], [-2.176, 9.148, 19.324], [2.556, 4.063, 19.55], [-6.615, 6.357, 20.596], [2.12, 7.019, 20.634], [-0.342, 3.488, 20.641], [-3.458, 4.02, 20.826], [-3.303, 8.195, 22.183], [1.663, 3.078, 22.556], [3.195, 5.288, 22.548]]}, "structure_relaxed_in_r2scan": {"lattice_angstrom": [[4.002, 5.714, 0.0], [-8.004, 5.714, 0.0], [-4.637, 0.646, 39.65]], "species": ["La", "Ge", "Ge", "La", "La", "P", "La", "P", "In", "La", "Ge", "Ga", "P", "In", "La", "P", "P", "P", "Ga", "In", "Ga", "In", "In", "P", "In", "P", "P", "Ga", "P", "Ga", "P", "Ga", "P", "P", "In", "P", "In", "P", "In", "Ga", "P", "Ga", "P", "Ga", "P", "P", "In", "P", "In", "P", "In", "Ga", "P", "Ga", "P", "Ga", "P", "P", "In", "P", "In", "P", "In", "Ga", "P", "Ga", "P", "Ga", "P", "P", "P", "P", "In", "In", "In", "Ga", "Ga", "Ga", "P", "P", "P", "La", "P", "La", "In", "La", "P", "La", "Ge", "In", "In", "P", "La", "Ge", "La", "Ge", "La", "Ge", "Ge", "La", "La", "Ge", "Ge", "La", "La", "Ge", "Ge", "La", "La", "Ge", "Ge"], "cartesian_positions_angstrom": [[-3.496, 11.04, -16.919], [1.23, 4.879, -16.202], [0.041, 2.556, -15.882], [-4.711, 7.745, -15.774], [-1.528, 5.143, -15.021], [-3.965, 10.199, -14.236], [-1.116, 9.675, -14.08], [-3.517, 6.488, -13.465], [0.998, 2.638, -13.276], [1.944, 6.246, -13.309], [-7.07, 5.714, -12.384], [-1.271, 6.976, -12.497], [-0.312, 4.674, -12.051], [-2.7, 3.508, -11.968], [-4.112, 8.565, -11.588], [1.928, 7.187, -10.188], [-6.036, 7.112, -10.061], [-1.964, 7.069, -10.117], [3.927, 5.905, -10.043], [-4.053, 5.354, -10.211], [0.03, 5.76, -9.917], [-1.993, 2.839, -8.026], [-5.976, 8.569, -8.006], [-4.009, 10.177, -8.081], [-2.009, 8.584, -8.023], [0.013, 4.399, -7.985], [-3.995, 4.339, -7.863], [-4.002, 5.714, -6.003], [-2.001, 7.021, -6.003], [4.002, 5.714, -6.003], [-6.003, 7.021, -6.003], [0.0, 5.714, -6.003], [2.001, 7.021, -6.003], [-4.002, 4.406, -4.002], [-2.001, 8.57, -4.002], [-4.002, 10.119, -4.002], [2.001, 2.857, -4.002], [0.0, 4.406, -4.002], [-2.001, 2.857, -4.002], [-4.002, 5.714, -2.001], [-2.001, 7.021, -2.001], [4.002, 5.714, -2.001], [-6.003, 7.021, -2.001], [0.0, 5.714, -2.001], [2.001, 7.021, -2.001], [-4.002, 4.406, 0.0], [-2.001, 8.57, 0.0], [-4.002, 10.119, 0.0], [2.001, 2.857, 0.0], [0.0, 4.406, 0.0], [-2.001, 2.857, 0.0], [-4.002, 5.714, 2.001], [-2.001, 7.021, 2.001], [4.002, 5.714, 2.001], [-6.003, 7.021, 2.001], [0.0, 5.714, 2.001], [2.001, 7.021, 2.001], [-4.002, 4.406, 4.002], [-2.001, 8.57, 4.002], [-4.002, 10.119, 4.002], [2.001, 2.857, 4.002], [0.0, 4.406, 4.002], [-2.001, 2.857, 4.002], [-4.002, 5.714, 6.003], [-2.001, 7.021, 6.003], [4.002, 5.714, 6.003], [-6.003, 7.021, 6.003], [0.0, 5.714, 6.003], [2.001, 7.021, 6.003], [-3.963, 10.079, 7.92], [-0.037, 4.41, 7.933], [-4.032, 4.392, 8.049], [-6.024, 8.604, 8.001], [-2.009, 2.782, 8.039], [-1.995, 8.453, 8.118], [0.128, 5.74, 9.862], [-4.357, 5.81, 9.984], [-3.836, 11.12, 10.022], [-6.081, 7.313, 10.139], [2.056, 7.05, 10.189], [-1.998, 6.978, 10.257], [-2.364, 4.107, 11.236], [0.317, 4.256, 11.793], [-3.944, 8.415, 12.171], [-5.089, 4.483, 12.599], [0.058, 1.223, 12.525], [2.046, 4.843, 12.894], [-0.142, 6.832, 13.131], [-2.999, 5.848, 14.04], [-1.775, 3.268, 14.476], [-5.577, 6.913, 14.798], [-2.975, 10.412, 14.445], [2.073, 4.494, 15.737], [0.424, 7.284, 16.215], [-2.764, 8.007, 16.302], [-0.934, 5.057, 16.424], [-4.161, 4.614, 16.982], [-3.296, 10.899, 17.704], [-5.726, 7.382, 17.568], [-0.84, 2.252, 17.806], [-0.593, 6.372, 19.064], [-3.763, 6.882, 19.29], [-2.197, 9.16, 19.305], [2.546, 4.086, 19.57], [-6.617, 6.371, 20.627], [2.124, 7.086, 20.709], [-0.387, 3.518, 20.692], [-3.514, 4.066, 20.904], [-3.332, 8.216, 22.157], [1.648, 3.162, 22.651], [3.139, 5.302, 22.636]]}}, {"contact_face": "(001)", "contact_strains_percent": [1.5, -5.5], "area_angstrom2": 91.5, "formula": "Ga24Ge24In24La30P52", "electron_barrier_eV": 0.87, "hole_barrier_eV": 0.86, "interface_energy_J_per_m2": -0.04, "rough_electron_barriers_at_the_semiconductors_upper_and_lower_faces_from_the_field_in_its_middle_eV": [0.98, 0.76], "k_mesh": [4, 2, 1], "largest_force_eV_per_angstrom": 0.089, "relaxation_settled": true, "thickest_mixed_layer_angstrom": 2.8, "contact_atoms": 54, "contact_atoms_over_3.6_angstrom_from_the_semiconductors": 31, "structure_from_the_learned_potential": {"lattice_angstrom": [[4.002, 5.714, 0.0], [-12.006, 5.714, 0.0], [-4.33, 4.569, 41.351]], "species": ["Ge", "Ge", "Ge", "Ge", "Ge", "Ge", "In", "In", "La", "La", "La", "P", "La", "La", "P", "La", "P", "P", "In", "In", "P", "P", "Ga", "Ga", "P", "Ga", "Ga", "P", "In", "In", "In", "In", "P", "P", "P", "P", "Ga", "P", "Ga", "P", "Ga", "P", "Ga", "P", "P", "In", "P", "In", "P", "In", "P", "In", "Ga", "P", "Ga", "P", "Ga", "P", "Ga", "P", "P", "In", "P", "In", "P", "In", "P", "In", "Ga", "P", "Ga", "P", "Ga", "P", "Ga", "P", "P", "In", "P", "In", "P", "In", "P", "In", "Ga", "P", "Ga", "P", "Ga", "P", "Ga", "P", "P", "P", "P", "P", "In", "In", "In", "In", "Ga", "Ga", "Ga", "Ga", "P", "P", "P", "P", "P", "P", "P", "P", "La", "La", "La", "La", "La", "La", "Ge", "Ge", "Ge", "Ge", "Ge", "Ge", "La", "La", "La", "La", "La", "La", "Ge", "Ge", "Ge", "Ge", "Ge", "Ge", "La", "La", "La", "La", "La", "La", "Ge", "Ge", "Ge", "Ge", "Ge", "Ge", "La", "La", "La", "La", "La", "La"], "cartesian_positions_angstrom": [[-11.037, 5.919, -16.917], [-4.386, 7.826, -16.722], [-1.588, 4.11, -16.626], [-9.092, 7.365, -15.89], [-6.427, 3.55, -15.814], [0.444, 5.634, -15.797], [-3.864, 2.722, -15.084], [-0.08, 2.082, -15.087], [-6.372, 6.386, -14.844], [-5.707, 10.155, -14.451], [-2.165, 5.773, -14.016], [-4.292, 7.798, -13.464], [1.822, 6.187, -12.984], [-9.823, 8.021, -12.707], [-7.93, 5.713, -12.395], [-6.032, 3.551, -12.328], [-7.802, 10.236, -12.186], [-0.22, 4.364, -12.083], [-6.388, 8.004, -11.934], [-2.693, 3.498, -11.609], [-2.003, 7.131, -10.235], [-2.041, 1.324, -10.126], [-7.907, 11.453, -10.057], [-0.094, 5.693, -10.06], [-10.002, 7.137, -9.976], [-3.836, 5.62, -9.968], [-8.036, 5.842, -9.898], [-5.888, 6.9, -9.803], [-1.982, 8.522, -8.073], [-1.967, 2.836, -7.996], [-10.031, 8.62, -7.968], [-5.996, 8.622, -7.944], [-8.021, 10.152, -8.038], [-0.017, 4.445, -8.019], [-7.979, 4.388, -8.015], [-3.968, 4.371, -7.958], [-8.004, 5.714, -6.003], [-6.003, 7.021, -6.003], [-4.002, 5.714, -6.003], [-2.001, 7.021, -6.003], [4.002, 5.714, -6.003], [-10.005, 7.021, -6.003], [0.0, 5.714, -6.003], [-2.001, 1.308, -6.003], [-8.004, 4.406, -4.002], [-6.003, 8.57, -4.002], [-4.002, 4.406, -4.002], [-6.003, 2.857, -4.002], [-8.004, 10.119, -4.002], [2.001, 2.857, -4.002], [0.0, 4.406, -4.002], [-2.001, 2.857, -4.002], [-8.004, 5.714, -2.001], [-6.003, 7.021, -2.001], [-4.002, 5.714, -2.001], [-2.001, 7.021, -2.001], [4.002, 5.714, -2.001], [-10.005, 7.021, -2.001], [0.0, 5.714, -2.001], [-2.001, 1.308, -2.001], [-8.004, 4.406, 0.0], [-6.003, 8.57, 0.0], [-4.002, 4.406, 0.0], [-6.003, 2.857, 0.0], [-8.004, 10.119, 0.0], [2.001, 2.857, 0.0], [0.0, 4.406, 0.0], [-2.001, 2.857, 0.0], [-8.004, 5.714, 2.001], [-6.003, 7.021, 2.001], [-4.002, 5.714, 2.001], [-2.001, 7.021, 2.001], [4.002, 5.714, 2.001], [-10.005, 7.021, 2.001], [0.0, 5.714, 2.001], [-2.001, 1.308, 2.001], [-8.004, 4.406, 4.002], [-6.003, 8.57, 4.002], [-4.002, 4.406, 4.002], [-6.003, 2.857, 4.002], [-8.004, 10.119, 4.002], [2.001, 2.857, 4.002], [0.0, 4.406, 4.002], [-2.001, 2.857, 4.002], [-8.004, 5.714, 6.003], [-6.003, 7.021, 6.003], [-4.002, 5.714, 6.003], [-2.001, 7.021, 6.003], [4.002, 5.714, 6.003], [-10.005, 7.021, 6.003], [0.0, 5.714, 6.003], [-2.001, 1.308, 6.003], [-8.061, 10.007, 7.9], [-3.98, 4.392, 7.912], [0.028, 4.438, 7.94], [-7.987, 4.265, 7.923], [-1.961, 2.866, 8.071], [-1.935, 8.505, 8.086], [-6.045, 8.487, 8.11], [-10.074, 8.442, 8.17], [-3.914, 5.78, 9.761], [-8.143, 11.349, 9.792], [0.131, 5.821, 9.872], [-7.959, 5.553, 9.84], [-1.903, 1.46, 10.22], [-6.03, 6.974, 10.202], [-1.937, 7.131, 10.22], [-9.993, 6.722, 10.217], [0.907, 3.839, 11.043], [-8.965, 9.752, 11.45], [-3.545, 4.466, 11.634], [-8.191, 4.199, 11.985], [-8.032, 7.219, 12.656], [-1.322, 3.249, 12.738], [-4.206, 7.019, 12.734], [-6.829, 10.98, 12.829], [-5.54, 3.161, 12.817], [1.312, 5.605, 13.193], [-7.997, 4.414, 14.373], [-1.402, 6.197, 14.414], [1.415, 2.47, 14.425], [-6.11, 8.578, 14.893], [-0.608, 1.056, 15.075], [-3.413, 4.747, 15.124], [-3.185, 7.793, 16.417], [-9.797, 5.932, 16.444], [-0.483, 3.996, 16.446], [-3.386, 1.934, 16.445], [-6.077, 5.768, 16.352], [-8.701, 9.58, 16.412], [-3.45, 4.771, 17.78], [-6.082, 8.594, 17.738], [-0.74, 0.958, 17.822], [-1.314, 6.271, 18.563], [-7.963, 4.375, 18.509], [1.386, 2.462, 18.569], [-5.331, 3.413, 19.864], [-7.955, 7.212, 19.888], [1.369, 5.301, 19.892], [-1.567, 3.217, 19.876], [-4.261, 7.077, 19.865], [-6.888, 10.848, 19.883], [-1.311, 6.277, 21.202], [-7.958, 4.389, 21.247], [1.401, 2.461, 21.236], [-3.448, 4.783, 21.904], [-6.038, 8.623, 21.955], [-0.746, 0.937, 21.981], [-3.08, 7.901, 23.385], [-9.842, 5.915, 23.409], [-0.476, 3.957, 23.331], [-3.431, 1.902, 23.313], [-6.098, 5.809, 23.408], [-8.674, 9.493, 23.408]]}, "structure_relaxed_in_r2scan": {"lattice_angstrom": [[4.002, 5.714, 0.0], [-12.006, 5.714, 0.0], [-4.317, 4.561, 41.373]], "species": ["Ge", "Ge", "Ge", "Ge", "Ge", "Ge", "In", "In", "La", "La", "La", "P", "La", "La", "P", "La", "P", "P", "In", "In", "P", "P", "Ga", "Ga", "P", "Ga", "Ga", "P", "In", "In", "In", "In", "P", "P", "P", "P", "Ga", "P", "Ga", "P", "Ga", "P", "Ga", "P", "P", "In", "P", "In", "P", "In", "P", "In", "Ga", "P", "Ga", "P", "Ga", "P", "Ga", "P", "P", "In", "P", "In", "P", "In", "P", "In", "Ga", "P", "Ga", "P", "Ga", "P", "Ga", "P", "P", "In", "P", "In", "P", "In", "P", "In", "Ga", "P", "Ga", "P", "Ga", "P", "Ga", "P", "P", "P", "P", "P", "In", "In", "In", "In", "Ga", "Ga", "Ga", "Ga", "P", "P", "P", "P", "P", "P", "P", "P", "La", "La", "La", "La", "La", "La", "Ge", "Ge", "Ge", "Ge", "Ge", "Ge", "La", "La", "La", "La", "La", "La", "Ge", "Ge", "Ge", "Ge", "Ge", "Ge", "La", "La", "La", "La", "La", "La", "Ge", "Ge", "Ge", "Ge", "Ge", "Ge", "La", "La", "La", "La", "La", "La"], "cartesian_positions_angstrom": [[-11.083, 5.914, -16.876], [-4.406, 7.809, -16.753], [-1.688, 4.121, -16.778], [-9.061, 7.333, -15.855], [-6.445, 3.537, -15.882], [0.404, 5.634, -15.813], [-3.885, 2.706, -15.177], [-0.112, 2.211, -15.117], [-6.333, 6.365, -14.861], [-5.636, 10.126, -14.416], [-2.187, 5.652, -14.105], [-4.264, 7.759, -13.409], [1.821, 6.208, -13.027], [-9.849, 8.049, -12.736], [-7.923, 5.72, -12.389], [-5.99, 3.535, -12.365], [-7.798, 10.245, -12.202], [-0.219, 4.422, -12.055], [-6.39, 7.984, -11.93], [-2.68, 3.485, -11.578], [-1.992, 7.144, -10.217], [-2.014, 1.327, -10.115], [-7.928, 11.432, -10.044], [-0.074, 5.724, -10.044], [-10.015, 7.111, -10.005], [-3.823, 5.603, -9.986], [-8.034, 5.834, -9.89], [-5.894, 6.896, -9.776], [-1.976, 8.519, -8.066], [-1.98, 2.84, -8.006], [-10.037, 8.603, -7.992], [-5.996, 8.622, -7.943], [-8.023, 10.138, -8.024], [-0.017, 4.444, -8.016], [-7.976, 4.38, -8.0], [-3.978, 4.382, -7.941], [-8.004, 5.714, -6.003], [-6.003, 7.021, -6.003], [-4.002, 5.714, -6.003], [-2.001, 7.021, -6.003], [4.002, 5.714, -6.003], [-10.005, 7.021, -6.003], [0.0, 5.714, -6.003], [-2.001, 1.308, -6.003], [-8.004, 4.406, -4.002], [-6.003, 8.57, -4.002], [-4.002, 4.406, -4.002], [-6.003, 2.857, -4.002], [-8.004, 10.119, -4.002], [2.001, 2.857, -4.002], [0.0, 4.406, -4.002], [-2.001, 2.857, -4.002], [-8.004, 5.714, -2.001], [-6.003, 7.021, -2.001], [-4.002, 5.714, -2.001], [-2.001, 7.021, -2.001], [4.002, 5.714, -2.001], [-10.005, 7.021, -2.001], [0.0, 5.714, -2.001], [-2.001, 1.308, -2.001], [-8.004, 4.406, 0.0], [-6.003, 8.57, 0.0], [-4.002, 4.406, 0.0], [-6.003, 2.857, 0.0], [-8.004, 10.119, 0.0], [2.001, 2.857, 0.0], [0.0, 4.406, 0.0], [-2.001, 2.857, 0.0], [-8.004, 5.714, 2.001], [-6.003, 7.021, 2.001], [-4.002, 5.714, 2.001], [-2.001, 7.021, 2.001], [4.002, 5.714, 2.001], [-10.005, 7.021, 2.001], [0.0, 5.714, 2.001], [-2.001, 1.308, 2.001], [-8.004, 4.406, 4.002], [-6.003, 8.57, 4.002], [-4.002, 4.406, 4.002], [-6.003, 2.857, 4.002], [-8.004, 10.119, 4.002], [2.001, 2.857, 4.002], [0.0, 4.406, 4.002], [-2.001, 2.857, 4.002], [-8.004, 5.714, 6.003], [-6.003, 7.021, 6.003], [-4.002, 5.714, 6.003], [-2.001, 7.021, 6.003], [4.002, 5.714, 6.003], [-10.005, 7.021, 6.003], [0.0, 5.714, 6.003], [-2.001, 1.308, 6.003], [-8.051, 10.004, 7.9], [-3.989, 4.376, 7.902], [0.04, 4.429, 7.936], [-7.998, 4.255, 7.913], [-1.96, 2.872, 8.061], [-1.948, 8.496, 8.084], [-6.043, 8.466, 8.133], [-10.059, 8.434, 8.163], [-3.937, 5.747, 9.771], [-8.151, 11.373, 9.781], [0.136, 5.834, 9.856], [-7.967, 5.51, 9.863], [-1.913, 1.48, 10.194], [-6.038, 6.943, 10.223], [-1.949, 7.094, 10.199], [-9.994, 6.745, 10.199], [0.911, 3.86, 11.059], [-8.974, 9.781, 11.447], [-3.511, 4.462, 11.657], [-8.241, 4.147, 11.939], [-8.051, 7.248, 12.693], [-1.289, 3.258, 12.735], [-4.252, 6.994, 12.795], [-6.82, 11.021, 12.817], [-5.583, 3.141, 12.693], [1.319, 5.61, 13.246], [-7.957, 4.442, 14.327], [-1.386, 6.221, 14.419], [1.418, 2.47, 14.423], [-6.13, 8.598, 14.973], [-0.602, 1.069, 15.104], [-3.428, 4.764, 15.117], [-3.152, 7.849, 16.426], [-9.731, 5.954, 16.434], [-0.459, 4.028, 16.45], [-3.403, 1.937, 16.47], [-6.092, 5.755, 16.374], [-8.731, 9.612, 16.426], [-3.432, 4.803, 17.754], [-6.072, 8.625, 17.718], [-0.713, 0.997, 17.82], [-1.317, 6.291, 18.58], [-7.953, 4.404, 18.525], [1.384, 2.486, 18.602], [-5.289, 3.451, 19.869], [-7.934, 7.264, 19.894], [1.388, 5.353, 19.879], [-1.576, 3.244, 19.881], [-4.264, 7.071, 19.867], [-6.897, 10.865, 19.875], [-1.329, 6.295, 21.196], [-7.944, 4.402, 21.191], [1.364, 2.463, 21.212], [-3.425, 4.818, 21.964], [-6.026, 8.63, 21.945], [-0.75, 0.974, 22.003], [-3.071, 7.902, 23.407], [-9.828, 5.895, 23.362], [-0.485, 3.966, 23.342], [-3.46, 1.883, 23.344], [-6.096, 5.811, 23.402], [-8.746, 9.502, 23.368]]}}], "notes_on_the_results": {"notes": ["in cell 3 the two interfaces together are rich in the semiconductor's anions, as the search could choose among a face's endings and add atoms; a real contact with fewer to draw on could have another barrier", "in all of its cells the two crystals have mixed, so the interface isn't abrupt: the barrier there is that of the mixed layer found, and not of the contact's own crystal and face, and the interface energy includes the heat of that reaction, as far as this thin cell and short search let it go", "the search could add or remove atoms at the chemical potentials given, as if from a reservoir, and the interface energy includes what that gained; had the two crystals been their only source, with pure elements left over or the alloy's proportions shifted, the same cells would give 0.43 J/m², or less if those elements reacted in turn"]}, "run_times": ["structure search with the learned potential PET-MAD, 3 runs (111 to 155 atoms): 373 to 765 s each on 16 vCPUs (AMD EPYC).", "r²SCAN relaxation in our DFT code, 3 runs (111 to 155 atoms): 131 to 281 s each on 16 vCPUs (Intel Xeon).", "r²SCAN single point in our DFT code (155 atoms): 1,005 s on 16 vCPUs (AMD EPYC).", "r²SCAN single point in our DFT code, 2 runs (111 to 154 atoms): 122 to 223 s each on 16 vCPUs (AMD EPYC)."]}